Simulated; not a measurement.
{"formula": "Sc5PdAu4", "space_group": "P4/mmm", "property": "optical response and colour of a metal", "method": {"name": "r²SCAN", "program": "dft", "known_error": "In our tests on 21 metals, its reflectance near 633 nm missed the measured one by 4 percentage points in the median, but by 19 to 28 in copper, TiN and AuAl₂, and in an earlier test by 38 in VN."}, "notes": ["The spectrum is that of independent particles, without local fields or spin–orbit coupling. The free electrons' damping isn't calculated, but taken as 0.1 eV. The transitions between bands are smeared by 0.1 eV, and their lifetimes, which would smooth peaks and dips, are left out.", "A reflectance is a flat surface's at normal incidence, and the colour is that of its mirror reflection in daylight. They and ε are means over polarisations. The film is free-standing and has that mean ε, and the sunlight is AM1.5G. The sphere is far smaller than the wavelength, and a value for a range is a mean over photon energy. The dip is the lowest clear local minimum from 390 to 750 nm, and its place is only rough.", "r²SCAN puts the filled d bands of Au too high, so any transitions from them begin too low, in a true metal by some tenths of an eV.", "The lowest plasmon is taken as the first energy at which ε₁ rises through zero with an ε₂ under 2, or under 5 if that zero is sharp. The strongest peak of energy loss can lie far higher. Over 8 eV ε₁ often grazes zero, so the plasmon can be many eV wide, and another zero could have counted. Its energy hasn't been tested against measurement."], "values": {"unscreened_plasma_energy_of_free_electrons_eV": 5.48, "least_unscreened_plasma_energy_over_polarisations_eV": 4.97, "polarisation_of_plasmon_and_onset": "across c", "lowest_plasmon_eV": 11.89, "interband_onset_eV": null, "reflectance_percent": {"450 nm": 25, "550 nm": 30, "633 nm": 52, "650 nm": 55}, "permittivity_at_633_nm": {"ε1": -3.6, "ε2": 5.0}, "dip_in_reflectance": {"wavelength_nm": 500, "reflectance_percent": 23}, "interband_ε2": {"0.5 eV": 57, "0.75 eV": 23, "1 eV": 9.4, "1.25 eV": 5.5, "1.5 eV": 5.4, "2 eV": 4.5, "3 eV": 6.7, "5 eV": 8.9}, "plasmonic_quality_−ε1/ε2_at_633_nm": 0.71, "colour_CIELAB": {"L*": 64, "a*": 18, "b*": 12, "C*": 22}, "sunlight_absorbed_by_an_opaque_piece_percent": 39, "daylight_through_a_10_nm_film_percent": 63, "width_of_hyperbolic_range_eV": 0.0, "absorption_of_a_small_sphere_in_water_um2_per_um3": {"400 to 700 nm": 28, "700 to 1350 nm": 8.2}, "mean_interband_ε2_from_800_to_2500_nm": 16}, "structure": {"cell": {"a": 3.369, "c": 16.814}, "sites": [["Sc", "1a", 0, 0, 0], ["Sc", "2g", 0, 0, 0.202], ["Sc", "2g", 0, 0, 0.4043], ["Pd", "1d", 0.5, 0.5, 0.5], ["Au", "2h", 0.5, 0.5, 0.1004], ["Au", "2h", 0.5, 0.5, 0.3039]], "relaxed_in": "r²SCAN", "starting_structure": "a calculated one from the Alexandria database"}, "ground_state": {"method": "r²SCAN", "program": "dft", "energy_above_hull_meV_per_atom": 6, "magnetic_order": "none"}, "notes_on_the_results": {"notes": ["The free electrons' plasma energy is 5.48 eV (5.7 across c and 5.0 along c). The plasmon is given for light polarised across c, where the crystal conducts best. That polarisation's ε₁ first rises through zero at 2.27 eV, but with an ε₂ of 4.5 that is too damped to count as a plasmon. With such a loss a zero counts only if its width is under a fifth of its energy, and this one's width is 0.99 eV. The lowest zero that is sharp, or has little loss, is the plasmon at 11.89 eV.", "Up to 8 eV, the mean ε₂ of the transitions between bands has a local peak of 13 at 5.7 eV. For light polarised across c, the ε₂ of the transitions between bands is already over 1 at 0.3 eV, the lowest energy that is looked at, so no onset is given. A clear window, in which it stays under 1 just above the plasmon, is looked for only where the plasmon lies under 5 eV.", "Between 0.5 and 5 eV, a small sphere of it in water absorbs with its most prominent peak at 2.03 eV, where its cross-section for each volume is 44 μm² per μm³ and ε is −2.8 + 4.7i for the polarisation that absorbs most. The sphere's plasmon needs ε₁ near −3.5 and a small ε₂.", "From 5.68 eV to 5.79 eV, ε₁ is negative for one polarisation and positive for another. But to count as hyperbolic it has to be larger in size than ε₂ in both, and no such range is 0.05 eV wide. Within that stretch it comes nearest at 5.73 eV, where ε is −1.2 + 14i across c and 0.90 + 12i along c."]}, "run_times": {"this_property": ["r²SCAN single point with independent-particle optics (10 atoms, 324 k-points, 162-point k-mesh for the optics, 166 bands, k·p interpolation between the k-points): 1.7 min on 4 vCPUs (AMD EPYC)."]}}